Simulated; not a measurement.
{"step": "WO2F* → WOF* + O*", "face": "W(110)", "about": "Part of a network of reactions for the thermal atomic layer deposition of W on itself. The slab was cut from the crystal at rev-vdW-DF2's lattice (a = 3.172 Å), and is 6.7 Å thick, with its lowest 50% of atoms held. In rev-vdW-DF2's tests of this slab with Cl, CO and an adatom, a finer k-mesh than the energies' moved an energy of adsorption by up to 0.04 eV (2.1%), a wider cell (where the site was the same) by 0.010 eV (0.5%), and more held layers by 0.02 eV (0.8%), where the percentages are of those energies' mean size.", "method": "Plane-wave PAW DFT in our DFT code. rev-vdW-DF2 made the structures and vibrations, from starts that learned potentials proposed, and r²SCAN+rVV10, optB88-vdW and RPBE are single points on those structures. optB88-vdW is close kin to rev-vdW-DF2, so their agreement shows little, and RPBE has no dispersion, so it binds large fragments too weakly. A star marks what is adsorbed. Each fragment is alone in its cell on a clean face, where a film that grows is crowded and rough. Energies are electronic, with no zero-point energy unless they say so. The slab is W64, with its lowest 32 atoms held, in a cell of 1.14 nm² by 22.5 Å, with a dipole correction. Its k-mesh is 3×3 for structures and 3×3 for energies, which are extrapolated from a Gaussian smearing of 0.2 eV. Each energy had a search for lower electronic states. rev-vdW-DF2's also tested for a magnet, and the other methods have spin only where it found one. Wavenumbers are with the slab held still, so by the reduced mass the stretch of a bond to one of its atoms is too low, by up to about half where that atom is much the lighter. Reactants and products are each at their lowest found, and apart, from runs that aren't among those timed here. Atoms count as bonded within 1.22 times the sum of their covalent radii plus 0.1 Å, and hollows of different stacking aren't told apart.", "search": "The learned potential PET-MAD began 18 scans and 40 guesses with the bonds half made, and refined the lowest, which it also tried at 24 other places. Another learned potential climbed from 32 copies of the lowest tops. DFT tried 5 of the lowest paths, and a lower one may exist. Moves between sites and conformers are taken to be faster than the step. One calculator jumped between all these structures, which is the likely cause of any warning on its trajectory's energy.", "known_errors": ["Against 15 barriers of small molecules on Ru, Rh, Ir and NiAl, derived from measurements (three are those of functionals that match molecular beams, one of them RPBE), the mean absolute error was 0.41 eV (46% of the mean size) in rev-vdW-DF2, 0.50 (55%) in r²SCAN+rVV10, 0.35 (39%) in optB88-vdW and 0.16 (18%) in RPBE. On average rev-vdW-DF2 put the 7 from the gas 0.56 eV (77%) too low, the 5 splittings on the surface 0.29 eV (31%) too low and the 3 recombinations 0.28 eV (22%) too high. In rev-vdW-DF2, 29 differences between them of over 0.2 eV (0.87 on average) were 58% off, and 86% had the right sign. So rev-vdW-DF2 missed our pass mark (0.2 eV and 25%, with differences under 50% off and 85% right in sign). RPBE met it. Trends between faces are barely tested. No measured case had a halogen, a precursor or a large ligand, or was on Mo or a silicide.", "In all 26 whole reactions that were checked against tabulated enthalpies (of metal halides, carbonyls and RuO₄), all four methods put the way from the gaseous precursor to the film too far uphill, by a mean 1.6 to 1.9 eV a molecule (47% to 57% of the mean size). Their spread doesn't show this error, and how it's shared among the steps is unknown.", "A random 162 steps were searched again on PET-MAD alone, about three times as hard and from another seed. In rev-vdW-DF2 its top was over 0.1 eV lower (about 14% of a typical barrier) in 24, and that much higher in 11. Only 10 of the lower ones were converged saddles that lead to the products, and those were at most 0.5 eV lower.", "As a test of the program alone, VASP made r²SCAN+rVV10 single points on the same structures for 1099 steps of smaller fragments without spin. Its barriers differed from our DFT code's by a mean 0.004 eV (0.6% of their mean size), and by at most 0.03."], "outcome": "The top is a saddle that was converged on DFT's forces, with a negative curvature along its mode. DFT relaxations from its two sides gave the structures before and after it. Those could stop at 0.05 eV/Å, so either may be a shelf and no true minimum.", "top_above_the_reactants_eV": {"rev-vdW-DF2": 0.09, "r²SCAN+rVV10": 0.05, "optB88-vdW": 0.08, "RPBE": 0.03, "range": "0.06 eV, of values near zero (0.04 eV without RPBE)"}, "reaction_energy_eV": {"rev-vdW-DF2": -0.7, "r²SCAN+rVV10": -0.75, "optB88-vdW": -0.7, "RPBE": -0.77, "range": "0.07 eV, 10% of their mean size (0.05 eV without RPBE)", "signs": "agree"}, "rates": {"about": "By transition-state theory, at kT/h over the highest in free energy of the top and the two sides, with no tunnelling, diffusion or count of equivalent paths. Where two fragments meet, a constant is per site, and is to be multiplied by both coverages. The adsorbate's atoms vibrate harmonically on a rigid slab, with imaginary modes and those under 50 cm⁻¹ raised to that, which understates the entropy of what is loosely bound.", "°C": [200, 300, 400], "forward": {"rev-vdW-DF2_zero_point_change_to_the_top_eV": -0.01, "rev-vdW-DF2_prefactor_over_the_top_at_300_°C_per_s": "5.9e+12", "log10_rate_constant_per_s": {"rev-vdW-DF2": [11.9, 12.0, 12.2], "r²SCAN+rVV10": [12.3, 12.4, 12.5], "optB88-vdW": [12.0, 12.2, 12.3], "RPBE": [12.5, 12.6, 12.6], "range": [0.6, 0.6, 0.4], "range_without_RPBE": [0.4, 0.4, 0.3]}}, "backward": {"rev-vdW-DF2_zero_point_change_to_the_top_eV": -0.02, "rev-vdW-DF2_prefactor_over_the_top_at_300_°C_per_s": "6.4e+12", "log10_rate_constant_per_s": {"rev-vdW-DF2": [4.5, 6.0, 7.0], "r²SCAN+rVV10": [4.4, 5.9, 7.0], "optB88-vdW": [4.6, 6.1, 7.1], "RPBE": [4.4, 5.9, 7.0], "range": [0.2, 0.2, 0.1], "range_without_RPBE": [0.2, 0.2, 0.1]}}}, "in_rev-vdW-DF2": {"apart": {"WO2F*": "W to 4 W; O to 1 W; O to 3 W", "WOF*": "W to 4 W; O to 1 W", "O*": "O to 3 W"}, "along_the_path": {"before": {"eV_against_the_top_on_the_structures_mesh": -0.1, "parting_W1–O3_Å": 2.28, "bonded": "W to 4 W; O to 3 W; O to 1 W"}, "top": {"eV_against_the_top_on_the_structures_mesh": 0.0, "parting_W1–O3_Å": 3.09, "bonded": "W to 4 W; O to 3 W; O to 1 W"}, "after": {"eV_against_the_top_on_the_structures_mesh": -0.73, "parting_W1–O3_Å": 3.62, "bonded": "W to 4 W; O to 3 W; O to 1 W"}}, "at_the_top": {"bonds_to_the_slab_Å": {"W1–W(s)": [2.6, 2.63, 2.82, 3.26], "O3–W(s)": [1.98, 2.06, 2.41], "O4–W(s)": [2.05]}, "own_bonds_Å": {"W1–F2": 1.88, "W1–O4": 1.81}, "bader_charge_e": -1.62, "bader_charges_e": {"W1": 1.12, "F2": -0.65, "O3": -1.1, "O4": -1.0}, "work_function_eV": {"clean": 5.02, "with_it": 5.19}, "d_band_centre_of_the_bonded_atoms_when_clean_eV": 0.0, "largest_move_of_a_slab_atom_Å": 0.17, "wavenumbers_cm-1": "172i 73 86 119 121 169 219 395 405 489 632 748", "structure_Å": "W1 0.00 0.00 2.12; F2 -1.06 0.83 3.43; O3 -2.96 -0.01 1.22; O4 1.48 -1.04 2.19; W(s) -1.19 -1.20 0.10; W(s) -2.08 1.45 0.07; W(s) 1.61 -1.23 0.15; W(s) 0.64 1.42 0.04; W(s) -3.97 -1.23 0.04"}}, "run_times": ["a search for a fragment's poses with the learned potential PET-MAD (68 atoms): 251 s on 16 vCPUs (AMD EPYC).", "a search for a step's saddles with the learned potential PET-MAD (68 atoms): 337 s on 16 vCPUs (AMD EPYC).", "rev-vdW-DF2 search for a saddle and its ends in our DFT code, with the learned potential PET-MAD choosing the steps, 2 runs (68 atoms): 1,046 to 3,795 s each on 16 vCPUs (AMD EPYC, Intel Xeon).", "rev-vdW-DF2 relaxation of a slab in our DFT code (64 atoms): 78 s on 16 vCPUs (Intel Xeon).", "rev-vdW-DF2 single point on a slab in our DFT code, with a search for lower electronic states, 3 runs (64 to 68 atoms): 35 to 457 s each on 16 vCPUs (AMD EPYC).", "r²SCAN+rVV10 single point on a slab in our DFT code, with a search for lower electronic states, 2 runs (64 to 68 atoms): 196 to 632 s each on 16 vCPUs (Intel Xeon).", "optB88-vdW single point on a slab in our DFT code, with a search for lower electronic states, 2 runs (64 to 68 atoms): 45 to 75 s each on 16 vCPUs (AMD EPYC).", "RPBE single point on a slab in our DFT code, with a search for lower electronic states, 2 runs (64 to 68 atoms): 36 to 48 s each on 16 vCPUs (AMD EPYC).", "searches for saddles and their ends with a learned potential, and not DFT (68 atoms): 15 s on one shared H100.", "rev-vdW-DF2 force constants of an adsorbate by finite differences in our DFT code (68 atoms): 552 s on 16 vCPUs (AMD EPYC)."]}